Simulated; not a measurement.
{"formula": "AuGaTe2", "space_group": "P1", "property": "band gap", "method": {"name": "HSE06, without phonons or spin–orbit coupling, but for the values that name the coupling", "program": "dft", "known_error": "In our tests on 27 semiconductors to which it gave under 1 eV, HSE06 missed the measured gap by 0.2 eV on average."}, "notes": ["HSE06's band edges were sought on its k-mesh, at points where the ground state's bands lie at or near their edges, and where its own levels pointed to a narrower gap. So a place that symmetry doesn't fix is usually taken from those bands, and is only rough.", "The change that spin–orbit coupling makes to the gap is from HSE06 made self-consistent with it.", "In our tests on 16 gaps under 4 eV, HSE06 with the coupling was 0.2 eV narrower than measured on average, and it can be 1 eV narrower in an ionic crystal.", "Coordinates of k are in the reciprocal axes of the conventional cell."], "caution": "The crystal's structure or ground state is in some doubt; see the notes after the results.", "structure": {"cell": {"a": 4.31, "b": 4.782, "c": 5.886, "alpha": 90.92, "beta": 91.19, "gamma": 85.56}, "sites": [["Au", "1a", 0, 0, 0], ["Ga", "1a", 0.3808, 0.5982, 0.1069], ["Te", "1a", 0.4563, 0.2251, 0.7877], ["Te", "1a", 0.8656, 0.6863, 0.3591]], "relaxed_in": "r²SCAN+rVV10", "starting_structure": "a calculated one from the Alexandria database"}, "values": {"band_gap_eV": 0.9, "gap_type": "indirect", "valence_top_at": "near k = (−0.15, 0.23, 0.33)", "conduction_bottom_at": "zone-boundary point k = (0.5, 0.5, 0)", "least_direct_gap_eV": 1.52, "least_direct_gap_at": "near k = (0.02, 0.01, 0.05)", "band_gap_with_spin_orbit_eV": 0.84, "least_direct_gap_with_spin_orbit_eV": 1.37}, "ground_state": {"method": "r²SCAN+rVV10", "program": "dft", "energy_above_hull_meV_per_atom": 86, "band_gap_eV": 0.52, "band_gap_with_spin_orbit_eV": 0.47, "magnetic_order": "none"}, "notes_on_the_results": {"notes": ["The remaining notes are on the crystal's structure and ground state.", "Another structure of this formula, one built by analogy with a form of AuAlTe₂, in space group Ibam, lies 83 meV per atom below the crystal."]}, "run_times": {"this_property": ["HSE06 single point with band energies (4 atoms, 126 k-points, bands at 7 k-points): 45 s on 16 vCPUs (Intel Xeon).", "HSE06 single point with band energies (4 atoms, 36 k-points, bands at 5 k-points): 27 s on 16 vCPUs (Intel Xeon).", "HSE06+SOC single point with band energies (4 atoms, 36 k-points, bands at 5 k-points): 65 s on 16 vCPUs (Intel Xeon).", "Together these used 37 vCPU-minutes."]}}